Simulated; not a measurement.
{"formula": "Cd2IBr3", "space_group": "C2/m", "property": "electric field gradients and quadrupole couplings", "method": {"name": "r²SCAN+rVV10", "program": "dft", "known_error": "In our tests on 74 crystals, 83 quadrupole couplings of various elements lay typically 10% from the measured ones, and within 25% four times in five, though small ones can be far off."}, "notes": ["The gradients are for atoms at rest. Vzz is the tensor's principal value of largest size. A coupling is the size of eQVzz/h, for the isotope's tabulated quadrupole moment Q (Stone, IAEA, INDC(NDS)-0833, 2021). A site's number counts its element's sites in the structure's order.", "Spin–orbit coupling is left out, which can move the gradients at and beside I. In our tests it moved some heavy elements' by next to nothing, and Bi's in Bi₂Se₃ by over half.", "The remaining notes are on the crystal's structure and ground state.", "The gap of a halide in r²SCAN+rVV10 is typically 25 to 35% too narrow, by our tests."], "values": {"sites": {"Cd1": {"Vzz_1e21_V_per_m2": -2.98, "asymmetry": 0.42}, "Cd2": {"Vzz_1e21_V_per_m2": 1.98, "asymmetry": 0.28}, "I": {"Vzz_1e21_V_per_m2": 4.02, "asymmetry": 0.52, "isotope": "127I", "quadrupole_coupling_size_MHz": 66.8, "highest_NQR_line_MHz": 19.1}, "Br1": {"Vzz_1e21_V_per_m2": -5.64, "asymmetry": 0.1, "Vzz_axis": "at 56° to its shortest bond (to Cd)", "isotope": "79Br", "quadrupole_coupling_size_MHz": 42.1, "highest_NQR_line_MHz": 21.1}, "Br2": {"Vzz_1e21_V_per_m2": 6.41, "asymmetry": 0.6, "Vzz_axis": "along b", "isotope": "79Br", "quadrupole_coupling_size_MHz": 47.8, "highest_NQR_line_MHz": 25.3}, "Br3": {"Vzz_1e21_V_per_m2": -5.52, "asymmetry": 0.76, "Vzz_axis": "at 66° to its shortest bond (to Cd)", "isotope": "79Br", "quadrupole_coupling_size_MHz": 41.2, "highest_NQR_line_MHz": 22.5}}}, "structure": {"cell": {"a": 17.219, "b": 4.067, "c": 13.972, "beta": 130.93}, "sites": [["Cd", "4i", 0.2531, 0, 0.1275], ["Cd", "4i", 0.2432, 0, 0.6185], ["I", "4i", 0.1186, 0, 0.1865], ["Br", "4i", 0.1269, 0, 0.6933], ["Br", "4i", 0.3713, 0, 0.5556], ["Br", "4i", 0.3675, 0, 0.0554]], "relaxed_in": "r²SCAN+rVV10", "starting_structure": "a calculated one from the Alexandria database"}, "ground_state": {"method": "r²SCAN+rVV10", "program": "dft", "energy_above_hull_meV_per_atom": 8, "magnetic_order": "none"}, "notes_on_the_results": {"notes": ["By Löwdin's projections, Br1's p orbital along the axis of Vzz holds 1.90 electrons, and the two across it 1.86 each on average; Br2's p orbital along the axis of Vzz holds 1.84 electrons, and the two across it 1.88 each on average; Br3's p orbital along the axis of Vzz holds 1.90 electrons, and the two across it 1.86 each on average. These counts move charge from anions to cations, so they compare only between sites with like neighbours, and to about 0.03 electron. In our tests an imbalance of under 0.2 electron followed the gradient poorly."]}, "run_times": {"this_property": ["r²SCAN+rVV10 single point with electric field gradients (12 atoms, 108 k-points): 6 s on 16 vCPUs (AMD EPYC).", "r²SCAN+rVV10 single point (12 atoms, 108 k-points): 21 s on 16 vCPUs (Intel Xeon).", "Together these used 7.2 vCPU-minutes."]}}